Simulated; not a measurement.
{"formula": "YPd4Au8", "space_group": "I4/mmm", "property": "relaxed structure and formation energy", "method": {"name": "r²SCAN", "program": "dft", "known_error": "On alloys and other crystals with few anions or none in our tests, it missed measured formation enthalpies by 0.05 eV per atom and volumes by 1.5% on average. Its competing phases and elements may have used any of our builds. Put on one zero, their energies agreed within 0.13 meV per atom in nine of ten, but about one magnetic run in fifty ended in another state."}, "notes": ["A learned potential took the relaxation's first steps, and DFT finished it. No distortion of lower symmetry was looked for, except any that an order of spins or orbitals brings, so the crystal may be unstable against one.", "The values with spin–orbit coupling rest on a further run, with no atom moved. All the others leave it out.", "The hull is built from a list of measured and predicted phases of these elements, in the same method. Most of those were relaxed by a learned potential and then loosely by DFT, which in a few left the potential's cell as it was.", "In our tests the cohesive energies of 22 transition metals missed by 0.4 eV per atom on average, and a compound carries its elements' errors in proportion.", "The states at the Fermi level are averaged over about 0.1 eV.", "A label such as Au1 counts that element's sites, in the structure's order.", "The formation energy is relative to hcp Y (ferromagnetic in r²SCAN, unlike the real metal; the moments lower that metal by about 40 meV per Y atom), fcc Pd (ferromagnetic in r²SCAN, unlike the real metal; the moments lower that metal by about 10 meV per Pd atom) and fcc Au.", "Our list of phases has no other structure of this formula, so none was compared."], "values": {"formation_energy_eV_per_atom": -0.291, "energy_above_hull_meV_per_atom": 53, "cohesive_energy_eV_per_atom": 3.98, "band_gap_eV": 0.0, "states_at_fermi_level_per_eV_per_atom": 0.3, "unenhanced_sommerfeld_coefficient_mJ_per_K2_per_mol_of_atoms": 0.72, "density_g_per_cm3": 14.73, "volume_Å3_per_atom": 18.12, "magnetic_order": "none", "formation_energy_with_spin_orbit_eV_per_atom": -0.292, "band_gap_with_spin_orbit_eV": 0.0, "states_at_fermi_level_with_spin_orbit_per_eV_per_atom": 0.32, "dimensions_of_bonding": 3, "is_polar": false, "nearest_neighbours_Å": {"Pd–Au": 2.7, "Y–Au": 3.04}, "neighbours": {"Y": "12 Au (4 at 3.04 and 8 at 3.44 Å) and 8 Pd at 3.53 Å", "Pd": "8 Au (4 at 2.70 and 4 at 2.79 Å), 2 Pd at 2.81 Å and 2 Y at 3.53 Å [icosahedron]", "Au1": "4 Pd at 2.79 Å, 9 Au (5 at 3.00 to 3.07 and 4 at 3.55 Å) and 1 Y at 3.04 Å", "Au2": "4 Pd at 2.70 Å, 6 Au (2 at 2.82, 2 at 3.00 and 2 at 3.01 Å) and 2 Y at 3.44 Å [distorted icosahedron]"}, "lowest_mixture_of_other_formulas": [{"formula": "Pd3Au8", "space_group": "C2/m", "share_of_atoms": 0.521, "formation_energy_eV_per_atom": -0.099, "structure_is_from": "Alexandria"}, {"formula": "YPd2Au3", "space_group": "Imm2", "share_of_atoms": 0.444, "formation_energy_eV_per_atom": -0.63, "structure_is_by_analogy": true}, {"formula": "YPd6Au5", "space_group": "Cmmm", "share_of_atoms": 0.035, "formation_energy_eV_per_atom": -0.391, "structure_is_from": "OQMD"}], "energy_above_that_mixture_meV_per_atom": 53}, "structure": {"cell": {"a": 9.162, "c": 5.613}, "sites": [["Y", "2a", 0, 0, 0], ["Pd", "8f", 0.25, 0.25, 0.25], ["Au", "8i", 0.3322, 0, 0], ["Au", "8j", 0.2823, 0.5, 0]], "relaxed_in": "r²SCAN", "before_relaxation": {"source": "a calculated one from the Alexandria database", "space_group": "I4/mmm", "cell": {"a": 9.273, "c": 5.629}, "sites": [["Y", "2a", 0, 0, 0], ["Pd", "8f", 0.25, 0.25, 0.25], ["Au", "8i", 0.3338, 0, 0], ["Au", "8j", 0.2829, 0.5, 0]]}}, "notes_on_the_results": {"notes": ["No lower state came from starting with parallel spins."]}, "run_times": {"relaxation_and_ground_state": ["The learned potential PET-MAD, first guess at the structure, which DFT may not use (13 atoms): 15 s on 4 vCPUs (AMD EPYC).", "r²SCAN single point, 5 runs (13 atoms): from 14 s (45 k-points, spin-polarised) to 40 s (384 k-points) on 4 vCPUs (Intel Xeon), summing to 2.3 min.", "r²SCAN relaxation, 2 runs (13 atoms): 7 s (160 k-points, 6 steps) and 8 s (384 k-points, 5 steps) on 16 vCPUs (AMD EPYC).", "r²SCAN single point with band energies (13 atoms, 180 k-points, bands at 94 k-points): 16 s on 16 vCPUs (Intel Xeon).", "r²SCAN single point with density of states (13 atoms, 5×5×5 k-mesh, 10×10×10 k-mesh for the density of states): 16 s on 16 vCPUs (Intel Xeon).", "r²SCAN+SOC single point with density of states (13 atoms, 5×5×5 k-mesh, 10×10×10 k-mesh for the density of states): 48 s on 16 vCPUs (Intel Xeon).", "Together these used 36 vCPU-minutes."]}}